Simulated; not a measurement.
{"formula": "WNi14Zn", "space_group": "P4/mmm", "property": "electric field gradients and quadrupole couplings", "method": {"name": "r²SCAN", "program": "our DFT code", "known_error": "In our tests on 74 crystals, none a known magnet or with a U, 83 quadrupole couplings lay typically 10% from the measured ones, but small ones can be far off, and in four salts with nearly degenerate d orbitals Fe's Mössbauer splittings were mostly 1.6 to 3 times too large."}, "notes": ["The gradients are for atoms at rest. Vzz is the tensor's principal value of largest size. A coupling is the size of eQVzz/h, for the isotope's tabulated quadrupole moment Q (Stone, IAEA, INDC(NDS)-0833, 2021). A site's number counts its element's sites in the structure's order.", "Spin–orbit coupling is left out, which can move the gradients at and beside W. In our tests it moved some heavy elements' by next to nothing, and Bi's in Bi₂Se₃ by over half.", "We haven't compared a gradient at W with measurement, so the known error doesn't cover it.", "The gradients are those of the magnetic state, whose order, uneven filling of the orbitals or slight distortion can give a site a gradient or an asymmetry that the structure's symmetry forbids. Where it makes a site's atoms differ, the largest is given. An NQR line leaves out the hyperfine field of that order, which would split it.", "The remaining notes are on the crystal's structure and ground state.", "r²SCAN can give a metal moments that are too large, or that the real one lacks, and can choose the wrong order."], "caution": "Some of these results are doubtful; see the notes after them.", "structure": {"cell": {"a": 4.989, "c": 7.021}, "sites": [["W", "1a", 0, 0, 0], ["Ni", "1b", 0, 0, 0.5], ["Ni", "1d", 0.5, 0.5, 0.5], ["Ni", "2e", 0, 0.5, 0.5], ["Ni", "2f", 0, 0.5, 0], ["Ni", "8r", 0.2498, 0.2498, 0.2551], ["Zn", "1c", 0.5, 0.5, 0]], "relaxed_in": "r²SCAN", "starting_structure": "a calculated one from the Alexandria database"}, "values": {"sites": {"W": {"Vzz_1e21_V_per_m2": -4.86, "asymmetry": 0.0}, "Ni1": {"Vzz_1e21_V_per_m2": 4.0, "asymmetry": 0.0, "isotope": "61Ni", "quadrupole_coupling_size_MHz": 15.6, "highest_NQR_line_MHz": 7.82}, "Ni2": {"Vzz_1e21_V_per_m2": -1.95, "asymmetry": 0.0, "isotope": "61Ni", "quadrupole_coupling_size_MHz": 7.65, "highest_NQR_line_MHz": 3.83}, "Ni3": {"Vzz_1e21_V_per_m2": -1.67, "asymmetry": 0.36, "isotope": "61Ni", "quadrupole_coupling_size_MHz": 6.56, "highest_NQR_line_MHz": 3.35}, "Ni4": {"Vzz_1e21_V_per_m2": 3.28, "asymmetry": 0.33, "isotope": "61Ni", "quadrupole_coupling_size_MHz": 12.9, "highest_NQR_line_MHz": 6.55}, "Ni5": {"Vzz_1e21_V_per_m2": 0.4, "asymmetry": 0.73, "isotope": "61Ni", "quadrupole_coupling_size_MHz": 1.56, "highest_NQR_line_MHz": 0.845}, "Zn": {"Vzz_1e21_V_per_m2": -0.17, "asymmetry": 0.0, "Vzz_axis": "along c", "isotope": "67Zn", "quadrupole_coupling_size_MHz": 0.493, "highest_NQR_line_MHz": 0.148}}}, "ground_state": {"method": "r²SCAN", "program": "our DFT code", "energy_above_hull_meV_per_atom": 41, "magnetic_order": "ferromagnetic"}, "notes_on_the_results": {"notes": ["The gradient at Ni1, Ni2, Ni3, Ni4 and Ni5 is less sure than the known error says. In our repeats of gradients over 0.3 × 10²¹ V/m² that passed our other checks, our DFT code's and VASP's sizes differed by over a quarter at 17 of 48 sites of Ni and 12 of 44 of Ir, against 4% of all others.", "At W, Ni1, Ni2, Ni3, Ni4 and Ni5, a coarser mesh of k-points may change the gradient by up to a quarter, or by 0.04 × 10²¹ V/m² where it is small."]}, "run_times": {"this_property": ["Our DFT code, r²SCAN single point with electric field gradients, 2 runs (16 atoms, spin-polarised): 37 s (490 k-points) and 2.8 min (1,134 k-points) on 16 vCPUs."]}}